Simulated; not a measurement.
{"formula": "C16H26Cl2CoN2O2", "space_group": "P-1", "property": "relaxed structure and formation energy", "method": {"name": "r²SCAN+rVV10", "program": "dft", "known_error": "On molecular and organic crystals with hydrogen in our tests, none with a Hubbard U, it put 14 formation energies 0.1 eV per atom below their measured enthalpies, and made volumes 5% too small, on average. Its competing phases and elements may have used any of our builds. Put on one zero, their energies agreed within 0.13 meV per atom in nine of ten, but about one magnetic run in fifty ended in another state."}, "notes": ["The hull is built from a list of measured and predicted phases of these elements, in the same method. Most of those were relaxed by a learned potential and then loosely by DFT, which in a few left the potential's cell as it was.", "In our tests the cohesive energies of 22 transition metals missed by 0.4 eV per atom on average, and a compound carries its elements' errors in proportion.", "The formation energy leaves out zero-point energy, which matters with so much hydrogen, and in our tests those of compounds rich in N–H bonds lay 0.06 to 0.19 eV per atom below their measured enthalpies.", "The cohesive energy is relative to free atoms, and not to free molecules.", "An organic compound can lie far above the hull and still keep, since its bonds change only over high barriers.", "The groups are judged by their atoms' distances, and leave out bonds to metals.", "A label such as H1 counts that element's sites, in the structure's order.", "Our list of phases has no other structure of this formula, so none was compared.", "Without a U, the gap in r²SCAN+rVV10 of a compound with moments on an open d shell can be several times too narrow.", "r²SCAN+rVV10 can choose the wrong magnetic order, or give one to a crystal that really has none."], "caution": "Some of these results are doubtful; see the notes after them.", "values": {"formation_energy_eV_per_atom": -0.27, "energy_above_hull_meV_per_atom": 126, "cohesive_energy_eV_per_atom": 4.49, "band_gap_eV": 1.75, "gap_is_direct": false, "least_direct_gap_eV": 1.83, "density_g_per_cm3": 1.55, "volume_Å3_per_atom": 8.92, "magnetic_order": "ferromagnetic", "kind_of_order_is_decided_in_this_method": false, "net_moment_μB_per_formula_unit": 3.0, "covalent_groups_of_non_metals_per_formula_unit": {"C6H7N": 2, "C2H6O": 2}, "dimensions_of_bonding": 0, "is_polar": false, "nearest_neighbours_Å": {"H–O": 0.99, "N–H": 1.02, "H–C": 1.08, "C–C": 1.39, "Co–O": 2.09, "H–Cl": 2.1}, "neighbours": {"N": "2 H at 1.02 Å (109° apart), 1 C at 1.42 Å and 1 Co at 2.16 Å (C–N–Co 118°)", "H1, H2, H3, H5, H6, H7, H9, H10, H12 and H13": "1 C at 1.08 to 1.10 Å", "H4 and H8": "1 N at 1.02 Å, facing 1 Cl at 2.36 to 2.49 Å (N–H···Cl 157 to 163°)", "H11": "1 O at 0.99 Å, facing 1 Cl at 2.10 Å (O–H···Cl 168°)", "Co": "2 O at 2.09 Å, 2 N at 2.16 Å and 2 Cl at 2.46 Å [CoO₂N₂Cl₂ octahedron, angles 86 to 94°]", "C1, C2, C3, C5 and C6": "1 H at 1.08 Å and 2 C at 1.39 Å (C–C–C 119 to 121°)", "C4": "2 C at 1.39 Å and 1 N at 1.42 Å", "C7": "2 H at 1.09 and 1.10 Å (108° apart), 1 O at 1.44 Å and 1 C at 1.51 Å (O–C–C 111°)", "C8": "3 H at 1.09 Å and 1 C at 1.51 Å", "O": "1 H at 0.99 Å, 1 C at 1.44 Å and 1 Co at 2.09 Å (C–O–Co 127°)", "Cl": "1 H at 2.10 Å (bonded to another atom) and 1 Co at 2.46 Å"}, "lowest_mixture_of_other_formulas": [{"formula": "CH4", "space_group": "I-43m", "share_of_atoms": 0.357, "formation_energy_eV_per_atom": -0.258, "structure_is_from": "the Materials Project"}, {"formula": "C", "share_of_atoms": 0.255}, {"formula": "NH4Cl", "space_group": "P-43m", "share_of_atoms": 0.245, "formation_energy_eV_per_atom": -0.706, "structure_is_from": "the Materials Project"}, {"formula": "H2O", "space_group": "R-3", "share_of_atoms": 0.122, "formation_energy_eV_per_atom": -1.067, "structure_is_from": "the Materials Project"}, {"formula": "Co", "share_of_atoms": 0.02}], "energy_above_that_mixture_meV_per_atom": 126}, "structure": {"cell": {"a": 5.732, "b": 6.688, "c": 12.047, "alpha": 87.43, "beta": 82.89, "gamma": 72.53}, "sites": [["N", "2i", 0.2278, 0.7437, 0.0906], ["H", "2i", 0.0214, 0.7562, 0.5311], ["H", "2i", 0.1177, 0.3894, 0.7938], ["H", "2i", 0.0965, 0.7644, 0.7665], ["H", "2i", 0.2033, 0.6139, 0.0581], ["H", "2i", 0.2169, 0.385, 0.587], ["H", "2i", 0.3596, 0.8887, 0.4414], ["H", "2i", 0.3478, 0.5872, 0.825], ["H", "2i", 0.4037, 0.747, 0.0657], ["H", "2i", 0.3605, 0.2603, 0.3004], ["H", "2i", 0.3825, 0.9075, 0.6385], ["H", "2i", 0.4335, 0.8757, 0.8881], ["H", "2i", 0.4623, 0.8775, 0.2359], ["H", "2i", 0.4656, 0.6313, 0.6223], ["Co", "1a", 0, 0, 0], ["C", "2i", 0.0134, 0.3311, 0.741], ["C", "2i", 0.0658, 0.7513, 0.441], ["C", "2i", 0.068, 0.3273, 0.6255], ["C", "2i", 0.1779, 0.7426, 0.209], ["C", "2i", 0.2553, 0.826, 0.3905], ["C", "2i", 0.3128, 0.8212, 0.275], ["C", "2i", 0.2846, 0.7409, 0.7844], ["C", "2i", 0.4535, 0.7567, 0.6799], ["O", "2i", 0.2693, 0.9012, 0.8635], ["Cl", "2i", 0.2311, 0.237, 0.0441]], "relaxed_in": "r²SCAN+rVV10", "before_relaxation": {"source": "a measured one from the Crystallography Open Database", "space_group": "P-1", "cell": {"a": 5.817, "b": 6.834, "c": 12.263, "alpha": 87.64, "beta": 81.73, "gamma": 73.02}, "sites": [["N", "2i", 0.2154, 0.7478, 0.0898], ["H", "2i", 0.0042, 0.7453, 0.513], ["H", "2i", 0.1184, 0.3803, 0.7885], ["H", "2i", 0.129, 0.7558, 0.7681], ["H", "2i", 0.207, 0.64, 0.056], ["H", "2i", 0.2112, 0.3811, 0.5979], ["H", "2i", 0.3223, 0.8727, 0.4308], ["H", "2i", 0.3538, 0.6093, 0.8213], ["H", "2i", 0.361, 0.757, 0.068], ["H", "2i", 0.3782, 0.2512, 0.2995], ["H", "2i", 0.3959, 0.8901, 0.6461], ["H", "2i", 0.405, 0.892, 0.887], ["H", "2i", 0.4211, 0.8689, 0.2397], ["H", "2i", 0.4713, 0.6468, 0.6326], ["Co", "1a", 0, 0, 0], ["C", "2i", 0.0275, 0.3296, 0.744], ["C", "2i", 0.0443, 0.7451, 0.4351], ["C", "2i", 0.0829, 0.3292, 0.6308], ["C", "2i", 0.1613, 0.7441, 0.2072], ["C", "2i", 0.2334, 0.8203, 0.3861], ["C", "2i", 0.2914, 0.8187, 0.2727], ["C", "2i", 0.2925, 0.7446, 0.7867], ["C", "2i", 0.4601, 0.7588, 0.6823], ["O", "2i", 0.2744, 0.9021, 0.8636], ["Cl", "2i", 0.2326, 0.2327, 0.0431]]}}, "measured": ["Measured at 160 K: a = 5.817 Å, b = 6.834 Å, c = 12.263 Å, α = 87.64°, β = 81.73° and γ = 73.02° (Clegg and Martin, Acta Crystallographica E, 2007; COD 2212731). The relaxed volume is 5.3% smaller. In the measured cell, the relaxed fractional coordinates put every atom but H within 0.17 Å of its measured place, and every H within 0.32 Å. A measured place of H is often rough, above all where it was found with X-rays, which hardly see H and put it too near the atom that it is bonded to."], "notes_on_the_results": {"notes": ["DFT reaches this structure both by itself and after a learned potential has taken the relaxation's first steps. No distortion of lower symmetry was looked for, except any that an order of spins or orbitals brings, so the crystal may be unstable against one.", "Another state ties with parallel spins, which are shown by convention.", "The lowest orders that were compared lie within 1 meV per magnetic atom of each other, so in this method the crystal would order only below about 10 K, if at all, unless other pairs of spins couple more strongly.", "Its volume ends 5% smaller than in the measured structure from which it began. The calculation leaves out thermal and zero-point expansion.", "The strongest bonds, judged by their lengths, form separate CoC₁₆O₂N₂H₂₆Cl₂ groups, and the shortest contact between those is H–Cl at 2.10 Å. Between atoms other than H it is O–Cl at 3.07 Å.", "The formation energy is relative to N₂ molecules, H₂ molecules, ferromagnetic fcc Co (lower in r²SCAN+rVV10 than its usual form), graphite, O₂ molecules and Cl₂ molecules.", "The magnetic order is undecided, since the lowest states are too close to rank with confidence.", "The gap depends on the order: in r²SCAN+rVV10 and on the same k-points, another state, with opposed spins and no net moment, has a gap that is 0.10 eV wider.", "The band gap runs from the top of the valence bands at the zone-boundary point k = (0, 0, 0.5) in the majority spin to the bottom of the conduction bands at the zone-boundary point k = (0.5, 0, 0) in the other. The least direct gap within one spin lies at the zone-boundary point k = (0.5, 0.5, 0). Here k is in the reciprocal axes of the conventional cell."]}, "run_times": {"relaxation_and_ground_state": ["The learned potential PET-OMat, first guess at the structure, which DFT may not use (49 atoms): 25 s on 4 vCPUs (AMD EPYC).", "r²SCAN+rVV10 single point, 19 runs: from 7 s (49 atoms, 24 k-points, light settings) to 53 s (49 atoms, 120 k-points, spin-polarised) on 16 vCPUs (AMD EPYC), summing to 5.4 min.", "r²SCAN+rVV10 relaxation, 8 runs (spin-polarised): from 16 s (49 atoms, 24 k-points, 2 steps) to 1.7 min (49 atoms, 120 k-points, 5 steps) on 16 vCPUs (AMD EPYC), summing to 7.1 min.", "r²SCAN+rVV10 single point with band energies, 3 runs (49 atoms, 120 k-points, spin-polarised): from 33 s (bands at 15 k-points) to 74 s (bands at 116 k-points) on 16 vCPUs (AMD EPYC), summing to 2.6 min.", "Together these used 4.0 vCPU-hours."]}}